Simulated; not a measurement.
{"material": "amorphous Si₅₅Sr₂₃P₂₂ oxide", "family": "silicate glasses and oxynitrides", "design": {"base": "Si", "second": "Sr", "second_percent": 23, "third": "P", "third_percent": 22, "fourth": null, "fourth_percent": 0, "nitrogen": 0}, "nominal_atomic_percent": {"O": 65.28, "P": 7.64, "Si": 19.1, "Sr": 7.99}, "method": "One cell of this glass, which learned potentials quenched from the melt and DFT then relaxed. One cell's values scatter about the glass's. Springs kept the hot anions from pairing. So fast a quench leaves more disorder than a real glass has, and the composition may really crystallise or unmix. VASP then calculated the cells in r²SCAN+rVV10 at one k-point, without spin. A cell counts as relaxed if no force is over 0.15 eV/Å. A learned potential proposes how the ions follow a strain or a field, and directions in which it slides are pinned. That can leave one cell's modulus a fifth too high. The moduli are Voigt's averages, an upper bound. Neighbours are counted within 1.32 times the cation's usual distance to its three nearest anions, and their means are over the cations. The mean bond length averages each kind of bond's median. The formation energy is from the elements' crystals and molecules, whose runs had their own cutoff and k-meshes, with no correction. The electrons' responses are plain r²SCAN's. The spectrum is of independent electrons on a finer mesh, with the empty bands raised by HSE06's shift. Tauc's line is fitted where α is 30,000 to 200,000 per cm, and no gap is given where it ends well below the cells' lowest transitions. The index is at 633 nm, from ε∞ in a finite field, with that spectrum's dispersion.", "check_against_measurements": {"summary": "Against measurements on dense films and bulk glasses of oxides and oxynitrides, this method's mean error, and its root-mean-square error in a change, were: density 1% low and 5% (45 cases); Young's modulus 18% low and 21% (29 cases); index 1% high and 3% (34 cases); dielectric constant κ 3% low and 37% (76 cases); Tauc gap 13% low and 23% (31 cases, and 1 with no value). Over amorphous materials of all sorts, they were 1% high and 2% for 50 bond lengths, and 1% high and 13% for 53 coordination numbers. No formation energy or thermal conductivity was compared.", "properties": {"density": {"bar": "met", "least_change_taken_as_resolved": "12%"}, "Young's modulus": {"bar": "missed, with an error in a change of 21% (23% among films), against a bar of 11% and 64% for predicting no change", "least_change_taken_as_resolved": "26%"}, "refractive index": {"bar": "missed, with an error in a change of 4.1% among films, against a bar of 3.5% and 19% for predicting no change", "least_change_taken_as_resolved": "7%"}, "dielectric constant κ": {"bar": "missed, with an error in a change of 37% (45% among films), against a bar of 15% and 90% for predicting no change", "least_change_taken_as_resolved": "57%"}, "Tauc gap": {"bar": "missed, with an error in a change of 23%, against a bar of 9% and 39% for predicting no change", "least_change_taken_as_resolved": "26%"}, "mean bond length": {"bar": "missed, with an error in a change of 2.7% among films, against a bar of 2% and 22% for predicting no change", "least_change_taken_as_resolved": "4%"}, "mean coordination number": {"bar": "missed, with an error in a change of 13% (15% among films), against a bar of 10% and 69% for predicting no change", "least_change_taken_as_resolved": "17%"}}}, "atoms_in_the_cell": {"O": 68, "P": 8, "Si": 20, "Sr": 8}, "density_g_per_cm3": 2.871, "youngs_modulus_gpa": 53.109, "mean_coordination": 4.556, "mean_bond_length_angstrom": 1.899, "formation_energy_ev_per_atom": -2.919, "static_dielectric_constant": 5.827, "refractive_index": 1.543, "tauc_gap_ev": 6.78, "bulk_modulus_gpa": 30.669, "shear_modulus_gpa": 21.921, "electronic_dielectric_constant": 2.35, "hse06_gap_between_levels_at_gamma_ev": 5.847, "failures": [], "structure_from_the_learned_potential": {"cubic_cell_side_angstrom": 11.431, "positions_angstrom": {"O": [[2.002, 11.191, 9.992], [9.647, 10.088, 7.747], [6.836, 0.116, 0.299], [5.055, 8.921, 4.386], [10.528, 11.298, 5.539], [8.329, 4.076, 3.563], [6.562, 10.947, 3.68], [8.04, 11.324, 5.852], [0.903, 0.468, 2.112], [4.36, 0.998, 8.102], [1.443, 11.152, 4.429], [5.328, 7.954, 6.759], [7.651, 8.814, 4.756], [5.853, 5.046, 3.368], [7.316, 2.894, 1.479], [9.917, 2.539, 1.917], [9.49, 1.167, 7.659], [6.302, 6.481, 9.413], [7.932, 6.39, 2.402], [0.582, 9.208, 5.91], [11.005, 5.384, 6.762], [10.865, 11.075, 10.002], [4.06, 1.01, 10.537], [6.285, 1.612, 5.306], [3.114, 8.707, 5.767], [7.766, 4.604, 10.797], [10.956, 9.653, 3.434], [4.861, 10.399, 6.406], [0.451, 1.715, 11.118], [1.636, 7.247, 3.334], [8.642, 4.315, 6.723], [10.293, 3.597, 8.51], [7.512, 7.327, 0.098], [4.643, 2.808, 3.734], [5.634, 5.435, 0.323], [4.182, 7.063, 1.826], [3.284, 0.294, 2.964], [2.588, 3.46, 7.351], [7.536, 6.227, 4.921], [3.141, 5.886, 11.082], [8.704, 7.415, 6.899], [3.703, 1.204, 5.653], [9.863, 8.638, 9.942], [4.19, 5.433, 7.695], [1.7, 2.185, 3.7], [10.943, 7.198, 2.106], [5.801, 2.648, 10.83], [3.376, 5.027, 4.45], [8.242, 1.433, 3.548], [0.586, 1.418, 8.454], [1.247, 5.774, 1.181], [6.51, 8.681, 2.278], [1.895, 8.036, 0.184], [1.806, 8.294, 8.055], [4.694, 3.305, 8.827], [9.798, 7.543, 4.4], [3.812, 4.382, 1.824], [4.939, 3.493, 6.363], [10.843, 2.926, 6.359], [4.144, 9.991, 9.57], [0.295, 5.044, 3.26], [6.468, 0.863, 9.255], [8.368, 10.895, 9.919], [0.833, 6.195, 10.144], [2.395, 10.8, 7.108], [3.534, 10.593, 0.531], [8.27, 1.893, 10.666], [8.996, 8.751, 1.984]], "P": [[10.086, 4.234, 7.028], [4.636, 8.941, 5.899], [1.705, 6.599, 11.272], [3.97, 3.954, 7.58], [0.728, 6.327, 2.613], [3.466, 10.937, 10.505], [7.427, 0.554, 10.429], [1.869, 0.735, 3.261]], "Si": [[4.205, 5.767, 0.976], [6.523, 9.327, 3.751], [9.4, 11.292, 6.701], [0.13, 10.306, 4.813], [8.525, 2.775, 2.621], [5.045, 1.789, 9.435], [0.682, 0.708, 9.938], [7.706, 7.779, 1.614], [10.162, 8.284, 3.023], [10.746, 2.151, 7.843], [1.938, 9.251, 6.829], [4.344, 4.427, 3.4], [7.392, 5.391, 3.543], [6.823, 6.002, 10.813], [8.478, 7.515, 5.363], [3.789, 0.163, 6.901], [7.326, 0.632, 4.612], [7.27, 3.138, 11.284], [9.713, 10.073, 9.398], [4.832, 2.284, 5.258]], "Sr": [[10.234, 0.287, 1.049], [0.791, 3.185, 1.545], [3.021, 8.99, 2.265], [4.977, 1.213, 1.515], [10.934, 7.325, 8.306], [4.017, 7.53, 9.068], [6.703, 5.763, 7.233], [1.417, 4.175, 5.31]]}}, "structure_relaxed_by_dft": {"cubic_cell_side_angstrom": 11.454, "positions_angstrom": {"O": [[2.008, 11.23, 10.036], [9.674, 10.116, 7.754], [6.861, 0.11, 0.277], [5.072, 8.924, 4.411], [10.56, 11.338, 5.553], [8.343, 4.077, 3.565], [6.574, 10.954, 3.7], [8.066, 11.35, 5.86], [0.909, 0.483, 2.112], [4.374, 0.983, 8.112], [1.448, 11.196, 4.42], [5.322, 7.97, 6.783], [7.672, 8.822, 4.776], [5.867, 5.051, 3.383], [7.318, 2.893, 1.48], [9.918, 2.518, 1.922], [9.515, 1.181, 7.668], [6.314, 6.486, 9.433], [7.951, 6.396, 2.413], [0.595, 9.238, 5.899], [11.035, 5.401, 6.78], [10.892, 11.087, 10.007], [4.087, 0.987, 10.55], [6.283, 1.604, 5.324], [3.121, 8.728, 5.775], [7.781, 4.612, 10.828], [10.961, 9.689, 3.448], [4.861, 10.414, 6.408], [0.428, 1.712, 11.142], [1.654, 7.27, 3.319], [8.673, 4.337, 6.741], [10.322, 3.614, 8.523], [7.519, 7.33, 0.11], [4.653, 2.818, 3.744], [5.643, 5.439, 0.322], [4.215, 7.1, 1.822], [3.292, 0.314, 2.955], [2.585, 3.481, 7.363], [7.565, 6.236, 4.935], [3.149, 5.921, 11.124], [8.727, 7.427, 6.926], [3.698, 1.2, 5.66], [9.863, 8.654, 9.962], [4.204, 5.43, 7.727], [1.706, 2.202, 3.693], [10.97, 7.222, 2.123], [5.813, 2.648, 10.84], [3.381, 5.032, 4.467], [8.23, 1.433, 3.555], [0.592, 1.428, 8.474], [1.235, 5.793, 1.18], [6.529, 8.692, 2.295], [1.887, 8.055, 0.208], [1.806, 8.297, 8.062], [4.684, 3.292, 8.841], [9.822, 7.563, 4.416], [3.824, 4.414, 1.837], [4.934, 3.485, 6.383], [10.868, 2.942, 6.371], [4.123, 10.002, 9.577], [0.301, 5.075, 3.269], [6.491, 0.866, 9.265], [8.402, 10.944, 9.916], [0.86, 6.217, 10.167], [2.395, 10.813, 7.122], [3.558, 10.604, 0.524], [8.281, 1.902, 10.68], [9.013, 8.761, 1.994]], "P": [[10.115, 4.253, 7.042], [4.64, 8.954, 5.916], [1.713, 6.621, 11.306], [3.971, 3.956, 7.597], [0.734, 6.352, 2.614], [3.471, 10.95, 10.523], [7.451, 0.558, 10.436], [1.879, 0.754, 3.256]], "Si": [[4.222, 5.791, 0.984], [6.541, 9.333, 3.773], [9.425, 11.325, 6.713], [0.137, 10.349, 4.818], [8.525, 2.767, 2.627], [5.059, 1.78, 9.443], [0.677, 0.707, 9.958], [7.721, 7.786, 1.624], [10.181, 8.308, 3.038], [10.775, 2.164, 7.858], [1.936, 9.264, 6.838], [4.355, 4.438, 3.415], [7.409, 5.398, 3.557], [6.834, 6.009, 10.837], [8.505, 7.525, 5.387], [3.789, 0.157, 6.911], [7.329, 0.627, 4.628], [7.281, 3.14, 11.306], [9.731, 10.09, 9.407], [4.831, 2.282, 5.268]], "Sr": [[10.273, 0.27, 1.052], [0.74, 3.203, 1.552], [3.036, 9.02, 2.274], [5.002, 1.2, 1.506], [10.966, 7.322, 8.354], [4.023, 7.533, 9.088], [6.713, 5.771, 7.244], [1.41, 4.187, 5.313]]}}, "run_times": ["melt and quench on the learned potential PET-MAD-S 1.6 (with VASP's single points, to correct its pressure), 6 runs (99 to 104 atoms): 5,033 to 8,420 s each on 4 vCPUs (AMD EPYC).", "r²SCAN+rVV10 relaxation in VASP, 6 runs (99 to 104 atoms): 339 to 1,583 s each on 16 vCPUs (AMD EPYC).", "r²SCAN response to a field in VASP, 4 runs (101 to 104 atoms): 1,053 to 2,381 s each on 16 vCPUs (AMD EPYC).", "r²SCAN response to a field in VASP (again, by damped steps, as the Born charges had missed their sum rule) (101 atoms): 1,800 s on 16 vCPUs (AMD EPYC).", "r²SCAN+rVV10 force constants in VASP, 4 runs (101 to 104 atoms): 532 to 828 s each on 16 vCPUs (AMD EPYC, Intel Xeon).", "r²SCAN+rVV10 elastic constants in VASP, 6 runs (99 to 104 atoms): 692 to 3,569 s each on 16 vCPUs (AMD EPYC).", "HSE06 levels in VASP, 4 runs (101 to 104 atoms): 144 to 284 s each on 16 vCPUs (AMD EPYC).", "r²SCAN optical spectrum in VASP, 4 runs (101 to 104 atoms): 669 to 1,209 s each on 16 vCPUs (AMD EPYC)."]}